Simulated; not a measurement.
{"material": "amorphous La₀.₉Mg₀.₁O₁.₄₅ on 4H-SiC", "family": "amorphous insulators on GaN and silicon carbide", "design": {"channel": "4H-SiC", "host": "La", "guest": "Mg", "share": 0.1, "nitrogen": 0}, "what": "one periodic stack of partly crystallised La₀.₉Mg₀.₁O₁.₄₅ and 4H-SiC(0001), with two interfaces", "formula": "La32Mg4C120H24O64Si120", "method": "Quenched from the melt with the learned potential PET-MAD, and partly relaxed in r²SCAN with the channel's inner planes held. The barriers use this stack's line-up, HSE06 edges for the channel, and dielectric-dependent PBE0 edges for the vibrating glass. The channel is two mirrored halves, whose backs are capped with hydrogen and face each other across a gap.", "check_against_measurements": {"summary": "Barriers for holes were compared with 18 photoemission values from three groups, mostly of simple oxides on GaN. A change of insulator within one group's values was 0.63 eV off, against 1.03 eV for predicting no change, but among the metal oxides alone it was hardly better than predicting no change. Barriers for electrons failed the same check (1.6 eV off, no better than no change), and oxynitrides, the interface's own dipole and the other properties are unchecked.", "properties": {"barrier for holes": {"bar": "missed, with an error in a change of 0.63 eV, where 0.5 was allowed and predicting no change gives 1.03", "least_change_taken_as_resolved": "0.65 eV"}}, "failed": {"barrier for electrons": "an error in a change of 1.63 eV, against a bar of 0.50 and 1.60 for predicting no change"}}, "known_limit": "Against 12 measured cases on GaN and SiC, ten of this method's conduction edges were within about 0.8 eV, as often high as low. MgO's was about 3 eV too low, and that of an oxide of Al and Ti 1.5 eV too high. So a change in the barrier for electrons between insulators was no better than predicting none.", "caveats": ["By our own rule, a cell is partly crystallised if its cations' strongest Bragg peak is over half a perfect crystal's. Glassy ones have 0.15 to 0.4 of it, and some lie between.", "The hybrid's gaps of these glasses can miss those of real films by about 2 eV either way. Silica's is 9.9 eV against a measured 8.9 (Afanas'ev and Stesmans, 2000), and MgO's barriers on GaN are 2.3 eV for holes and 0.1 for electrons, against a measured 1.2 and 2.8 (Supardan and colleagues, 2019)."], "caution": "Some of these results are doubtful; see the notes after them.", "quench_ps": 13.8, "partly_crystallised": true, "strongest_bragg_peak_of_the_cations": 0.548, "barriers_ev": {"electrons": 0.554, "holes": 1.466}, "r2scan_gap_at_one_k_point_ev": 1.55, "largest_force_left_ev_angstrom": 0.252, "structure_from_learned_potential": {"lattice_angstrom": [[9.228, 5.328, 0.0], [-9.228, 5.328, 0.0], [0.0, 0.0, 46.159]], "sites_fractional": [["Si", 0.9983, 0.5001, 0.594], ["Si", 0.1682, 0.8321, 0.5951], ["Si", 0.9999, 0.9986, 0.5938], ["Si", 0.1696, 0.3408, 0.5938], ["Si", 0.3451, 0.6721, 0.5928], ["Si", 0.3291, 0.1696, 0.5939], ["Si", 0.5004, 0.4998, 0.5891], ["Si", 0.6699, 0.8316, 0.5932], ["Si", 0.4996, 0.0021, 0.5953], ["Si", 0.6634, 0.3349, 0.5951], ["Si", 0.8337, 0.6659, 0.594], ["Si", 0.8338, 0.167, 0.5961], ["C", 0.1702, 0.6662, 0.5809], ["C", 0.3326, 0.0014, 0.581], ["C", 0.1641, 0.1694, 0.58], ["C", 0.3354, 0.5023, 0.5786], ["C", 0.5061, 0.8395, 0.5797], ["C", 0.4988, 0.3315, 0.5793], ["C", 0.669, 0.6666, 0.5788], ["C", 0.8342, 0.0015, 0.5806], ["C", 0.6676, 0.1691, 0.5817], ["C", 0.8317, 0.4991, 0.5803], ["C", 0.0013, 0.8322, 0.5804], ["C", 0.9987, 0.3336, 0.5807], ["Si", 0.1672, 0.6667, 0.5397], ["Si", 0.333, 0.0, 0.5398], ["Si", 0.1658, 0.1669, 0.5394], ["Si", 0.3334, 0.5001, 0.5383], ["Si", 0.5012, 0.8351, 0.5392], ["Si", 0.4999, 0.3328, 0.5387], ["Si", 0.6671, 0.6666, 0.5385], ["Si", 0.8334, 0.0008, 0.5396], ["Si", 0.667, 0.1671, 0.5401], ["Si", 0.8329, 0.4995, 0.5394], ["Si", 0.0004, 0.8331, 0.5395], ["Si", 0.9991, 0.3328, 0.5396], ["C", 0.1667, 0.5, 0.5256], ["C", 0.3333, 0.8333, 0.5256], ["C", 0.1667, 1.0, 0.5256], ["C", 0.3333, 0.3333, 0.5256], ["C", 0.5, 0.6667, 0.5256], ["C", 0.5, 0.1667, 0.5256], ["C", 0.6667, 0.5, 0.5256], ["C", 0.8333, 0.8333, 0.5256], ["C", 0.6667, 1.0, 0.5256], ["C", 0.8333, 0.3333, 0.5256], ["C", 0.0, 0.6667, 0.5256], ["C", 0.0, 0.1667, 0.5256], ["Si", 0.1667, 0.5, 0.4846], ["Si", 0.3333, 0.8333, 0.4846], ["Si", 0.1667, 1.0, 0.4846], ["Si", 0.3333, 0.3333, 0.4846], ["Si", 0.5, 0.6667, 0.4846], ["Si", 0.5, 0.1667, 0.4846], ["Si", 0.6667, 0.5, 0.4846], ["Si", 0.8333, 0.8333, 0.4846], ["Si", 0.6667, 1.0, 0.4846], ["Si", 0.8333, 0.3333, 0.4846], ["Si", 0.0, 0.6667, 0.4846], ["Si", 0.0, 0.1667, 0.4846], ["C", 0.1667, 0.6667, 0.4709], ["C", 0.3333, 0.0, 0.4709], ["C", 0.1667, 0.1667, 0.4709], ["C", 0.3333, 0.5, 0.4709], ["C", 0.5, 0.8333, 0.4709], ["C", 0.5, 0.3333, 0.4709], ["C", 0.6667, 0.6667, 0.4709], ["C", 0.8333, 0.0, 0.4709], ["C", 0.6667, 0.1667, 0.4709], ["C", 0.8333, 0.5, 0.4709], ["C", 0.0, 0.8333, 0.4709], ["C", 0.0, 0.3333, 0.4709], ["Si", 0.1667, 0.6667, 0.43], ["Si", 0.3333, 0.0, 0.43], ["Si", 0.1667, 0.1667, 0.43], ["Si", 0.3333, 0.5, 0.43], ["Si", 0.5, 0.8333, 0.43], ["Si", 0.5, 0.3333, 0.43], ["Si", 0.6667, 0.6667, 0.43], ["Si", 0.8333, 0.0, 0.43], ["Si", 0.6667, 0.1667, 0.43], ["Si", 0.8333, 0.5, 0.43], ["Si", 0.0, 0.8333, 0.43], ["Si", 0.0, 0.3333, 0.43], ["C", 1.0, 0.5, 0.4165], ["C", 0.1667, 0.8333, 0.4165], ["C", 0.0, 0.0, 0.4165], ["C", 0.1667, 0.3333, 0.4165], ["C", 0.3333, 0.6667, 0.4165], ["C", 0.3333, 0.1667, 0.4165], ["C", 0.5, 0.5, 0.4165], ["C", 0.6667, 0.8333, 0.4165], ["C", 0.5, 1.0, 0.4165], ["C", 0.6667, 0.3333, 0.4165], ["C", 0.8333, 0.6667, 0.4165], ["C", 0.8333, 0.1667, 0.4165], ["Si", 1.0, 0.5, 0.3755], ["Si", 0.1667, 0.8333, 0.3755], ["Si", 0.0, 0.0, 0.3755], ["Si", 0.1667, 0.3333, 0.3755], ["Si", 0.3333, 0.6667, 0.3755], ["Si", 0.3333, 0.1667, 0.3755], ["Si", 0.5, 0.5, 0.3755], ["Si", 0.6667, 0.8333, 0.3755], ["Si", 0.5, 1.0, 0.3755], ["Si", 0.6667, 0.3333, 0.3755], ["Si", 0.8333, 0.6667, 0.3755], ["Si", 0.8333, 0.1667, 0.3755], ["C", 0.1667, 0.6667, 0.3618], ["C", 0.3333, 0.0, 0.3618], ["C", 0.1667, 0.1667, 0.3618], ["C", 0.3333, 0.5, 0.3618], ["C", 0.5, 0.8333, 0.3618], ["C", 0.5, 0.3333, 0.3618], ["C", 0.6667, 0.6667, 0.3618], ["C", 0.8333, 0.0, 0.3618], ["C", 0.6667, 0.1667, 0.3618], ["C", 0.8333, 0.5, 0.3618], ["C", 0.0, 0.8333, 0.3618], ["C", 0.0, 0.3333, 0.3618], ["H", 0.1667, 0.6667, 0.3387], ["H", 0.3333, 0.0, 0.3387], ["H", 0.1667, 0.1667, 0.3387], ["H", 0.3333, 0.5, 0.3387], ["H", 0.5, 0.8333, 0.3387], ["H", 0.5, 0.3333, 0.3387], ["H", 0.6667, 0.6667, 0.3387], ["H", 0.8333, 0.0, 0.3387], ["H", 0.6667, 0.1667, 0.3387], ["H", 0.8333, 0.5, 0.3387], ["H", 0.0, 0.8333, 0.3387], ["H", 0.0, 0.3333, 0.3387], ["Si", 0.0027, 0.4984, 0.0007], ["Si", 0.1692, 0.8337, 0.9981], ["Si", 0.9982, 0.0017, 0.0013], ["Si", 0.1626, 0.329, 0.998], ["Si", 0.3338, 0.6672, 0.9987], ["Si", 0.3351, 0.1702, 0.9986], ["Si", 0.5022, 0.5025, 0.9968], ["Si", 0.6669, 0.8405, 0.9991], ["Si", 0.5044, 0.0072, 0.9986], ["Si", 0.6754, 0.341, 0.0006], ["Si", 0.8377, 0.6703, 0.9993], ["Si", 0.8337, 0.1685, 0.007], ["C", 0.1685, 0.6681, 0.0131], ["C", 0.3351, 0.0023, 0.0123], ["C", 0.1676, 0.1677, 0.0134], ["C", 0.3328, 0.4983, 0.0116], ["C", 0.4995, 0.8367, 0.0127], ["C", 0.5034, 0.3372, 0.0124], ["C", 0.6678, 0.6705, 0.0117], ["C", 0.8321, 0.9995, 0.0156], ["C", 0.6663, 0.1702, 0.0148], ["C", 0.8389, 0.5054, 0.0143], ["C", 0.0034, 0.836, 0.0132], ["C", 0.0034, 0.3343, 0.0151], ["Si", 0.1672, 0.6674, 0.0541], ["Si", 0.3334, 0.0001, 0.0538], ["Si", 0.1674, 0.1673, 0.0543], ["Si", 0.3333, 0.4994, 0.0534], ["Si", 0.4995, 0.8337, 0.054], ["Si", 0.5003, 0.3344, 0.0538], ["Si", 0.6663, 0.667, 0.0536], ["Si", 0.8328, 0.9994, 0.0557], ["Si", 0.666, 0.167, 0.0554], ["Si", 0.8343, 0.5014, 0.0547], ["Si", 0.001, 0.8335, 0.0542], ["Si", 0.0011, 0.3337, 0.0555], ["C", 0.1667, 0.5, 0.0681], ["C", 0.3333, 0.8333, 0.0681], ["C", 0.1667, 1.0, 0.0681], ["C", 0.3333, 0.3333, 0.0681], ["C", 0.5, 0.6667, 0.0681], ["C", 0.5, 0.1667, 0.0681], ["C", 0.6667, 0.5, 0.0681], ["C", 0.8333, 0.8333, 0.0681], ["C", 0.6667, 1.0, 0.0681], ["C", 0.8333, 0.3333, 0.0681], ["C", 0.0, 0.6667, 0.0681], ["C", 0.0, 0.1667, 0.0681], ["Si", 0.1667, 0.5, 0.1091], ["Si", 0.3333, 0.8333, 0.1091], ["Si", 0.1667, 1.0, 0.1091], ["Si", 0.3333, 0.3333, 0.1091], ["Si", 0.5, 0.6667, 0.1091], ["Si", 0.5, 0.1667, 0.1091], ["Si", 0.6667, 0.5, 0.1091], ["Si", 0.8333, 0.8333, 0.1091], ["Si", 0.6667, 1.0, 0.1091], ["Si", 0.8333, 0.3333, 0.1091], ["Si", 0.0, 0.6667, 0.1091], ["Si", 0.0, 0.1667, 0.1091], ["C", 0.1667, 0.6667, 0.1228], ["C", 0.3333, 0.0, 0.1228], ["C", 0.1667, 0.1667, 0.1228], ["C", 0.3333, 0.5, 0.1228], ["C", 0.5, 0.8333, 0.1228], ["C", 0.5, 0.3333, 0.1228], ["C", 0.6667, 0.6667, 0.1228], ["C", 0.8333, 0.0, 0.1228], ["C", 0.6667, 0.1667, 0.1228], ["C", 0.8333, 0.5, 0.1228], ["C", 0.0, 0.8333, 0.1228], ["C", 0.0, 0.3333, 0.1228], ["Si", 0.1667, 0.6667, 0.1637], ["Si", 0.3333, 0.0, 0.1637], ["Si", 0.1667, 0.1667, 0.1637], ["Si", 0.3333, 0.5, 0.1637], ["Si", 0.5, 0.8333, 0.1637], ["Si", 0.5, 0.3333, 0.1637], ["Si", 0.6667, 0.6667, 0.1637], ["Si", 0.8333, 0.0, 0.1637], ["Si", 0.6667, 0.1667, 0.1637], ["Si", 0.8333, 0.5, 0.1637], ["Si", 0.0, 0.8333, 0.1637], ["Si", 0.0, 0.3333, 0.1637], ["C", 1.0, 0.5, 0.1772], ["C", 0.1667, 0.8333, 0.1772], ["C", 0.0, 0.0, 0.1772], ["C", 0.1667, 0.3333, 0.1772], ["C", 0.3333, 0.6667, 0.1772], ["C", 0.3333, 0.1667, 0.1772], ["C", 0.5, 0.5, 0.1772], ["C", 0.6667, 0.8333, 0.1772], ["C", 0.5, 1.0, 0.1772], ["C", 0.6667, 0.3333, 0.1772], ["C", 0.8333, 0.6667, 0.1772], ["C", 0.8333, 0.1667, 0.1772], ["Si", 1.0, 0.5, 0.2182], ["Si", 0.1667, 0.8333, 0.2182], ["Si", 0.0, 0.0, 0.2182], ["Si", 0.1667, 0.3333, 0.2182], ["Si", 0.3333, 0.6667, 0.2182], ["Si", 0.3333, 0.1667, 0.2182], ["Si", 0.5, 0.5, 0.2182], ["Si", 0.6667, 0.8333, 0.2182], ["Si", 0.5, 1.0, 0.2182], ["Si", 0.6667, 0.3333, 0.2182], ["Si", 0.8333, 0.6667, 0.2182], ["Si", 0.8333, 0.1667, 0.2182], ["C", 0.1667, 0.6667, 0.2319], ["C", 0.3333, 0.0, 0.2319], ["C", 0.1667, 0.1667, 0.2319], ["C", 0.3333, 0.5, 0.2319], ["C", 0.5, 0.8333, 0.2319], ["C", 0.5, 0.3333, 0.2319], ["C", 0.6667, 0.6667, 0.2319], ["C", 0.8333, 0.0, 0.2319], ["C", 0.6667, 0.1667, 0.2319], ["C", 0.8333, 0.5, 0.2319], ["C", 0.0, 0.8333, 0.2319], ["C", 0.0, 0.3333, 0.2319], ["H", 0.1667, 0.6667, 0.255], ["H", 0.3333, 0.0, 0.255], ["H", 0.1667, 0.1667, 0.255], ["H", 0.3333, 0.5, 0.255], ["H", 0.5, 0.8333, 0.255], ["H", 0.5, 0.3333, 0.255], ["H", 0.6667, 0.6667, 0.255], ["H", 0.8333, 0.0, 0.255], ["H", 0.6667, 0.1667, 0.255], ["H", 0.8333, 0.5, 0.255], ["H", 0.0, 0.8333, 0.255], ["H", 0.0, 0.3333, 0.255], ["Mg", 0.1675, 0.0504, 0.7236], ["O", 0.2412, 0.9938, 0.8453], ["O", 0.5692, 0.5457, 0.8345], ["La", 0.1443, 0.7719, 0.8659], ["La", 0.1985, 0.6112, 0.6582], ["La", 0.9986, 0.8201, 0.6641], ["Mg", 0.402, 0.0713, 0.8723], ["O", 0.167, 0.8211, 0.6304], ["O", 0.1538, 0.5995, 0.9033], ["O", 0.6456, 0.9327, 0.7406], ["O", 0.8469, 0.9903, 0.6897], ["O", 0.4571, 0.3612, 0.6872], ["O", 0.3149, 0.898, 0.7764], ["O", 0.8209, 0.374, 0.7237], ["O", 0.0471, 0.3858, 0.6852], ["O", 0.7179, 0.8989, 0.8475], ["La", 0.6297, 0.9282, 0.6628], ["La", 0.7224, 0.1266, 0.8646], ["O", 0.7007, 0.3489, 0.966], ["O", 0.3352, 0.6678, 0.9633], ["O", 0.1427, 0.2219, 0.7345], ["La", 0.5459, 0.2734, 0.9301], ["O", 0.8471, 0.6738, 0.964], ["La", 0.4334, 0.1229, 0.8054], ["O", 0.2525, 0.665, 0.841], ["La", 0.7366, 0.5109, 0.8591], ["La", 0.8132, 0.3449, 0.665], ["O", 0.7909, 0.6146, 0.692], ["La", 0.593, 0.553, 0.656], ["O", 0.8354, 0.166, 0.632], ["La", 0.3256, 0.4672, 0.7183], ["O", 0.1627, 0.0491, 0.6815], ["O", 0.8719, 0.9932, 0.9097], ["O", 0.0994, 0.4126, 0.8067], ["La", 0.9524, 0.9646, 0.8589], ["La", 0.0673, 0.1833, 0.6613], ["O", 0.2536, 0.6262, 0.7376], ["O", 0.3252, 0.1876, 0.6284], ["La", 0.2528, 0.6522, 0.7906], ["O", 0.6503, 0.3411, 0.6306], ["O", 0.8783, 0.178, 0.7723], ["La", 0.4042, 0.8962, 0.7315], ["O", 0.5183, 0.68, 0.6885], ["La", 0.8427, 0.353, 0.7957], ["La", 0.854, 0.1658, 0.7243], ["La", 0.7121, 0.9397, 0.7949], ["O", 0.9988, 0.596, 0.7754], ["O", 0.3298, 0.272, 0.809], ["La", 0.9343, 0.5593, 0.93], ["O", 0.6761, 0.8123, 0.6279], ["O", 0.8251, 0.6601, 0.6291], ["O", 0.5254, 0.0302, 0.9634], ["O", 0.4978, 0.0025, 0.6306], ["La", 0.3999, 0.1169, 0.6669], ["O", 0.99, 0.4995, 0.6295], ["O", 0.9645, 0.1799, 0.8559], ["O", 0.524, 0.2656, 0.8591], ["O", 0.1394, 0.3128, 0.9627], ["La", 0.853, 0.1381, 0.9431], ["O", 0.007, 0.8496, 0.7358], ["Mg", 0.4027, 0.3569, 0.8472], ["O", 0.9782, 0.0046, 0.9666], ["La", 0.3104, 0.488, 0.9289], ["La", 0.7311, 0.7641, 0.7262], ["O", 0.6327, 0.1304, 0.6876], ["O", 0.9397, 0.7275, 0.8382], ["Mg", 0.5642, 0.5778, 0.7912], ["La", 0.0147, 0.6165, 0.7262], ["O", 0.9661, 0.9983, 0.8066], ["O", 0.9994, 0.9922, 0.6289], ["O", 0.6976, 0.5113, 0.9086], ["La", 0.723, 0.7387, 0.9291], ["La", 0.5829, 0.3403, 0.7314], ["O", 0.3152, 0.4287, 0.8761], ["O", 0.3788, 0.1006, 0.7256], ["O", 0.9877, 0.7871, 0.9025], ["O", 0.3427, 0.0417, 0.9114], ["O", 0.4893, 0.7138, 0.8005], ["La", 0.1184, 0.2258, 0.7875], ["O", 0.0045, 0.4761, 0.9662], ["O", 0.6502, 0.1121, 0.8156], ["O", 0.6171, 0.3213, 0.7794], ["La", 0.485, 0.7091, 0.8568], ["O", 0.1712, 0.8314, 0.9623], ["O", 0.1811, 0.368, 0.6284], ["La", 0.9899, 0.8078, 0.7891], ["O", 0.3338, 0.1743, 0.9633], ["O", 0.6777, 0.8707, 0.9641], ["La", 0.4012, 0.8545, 0.9281], ["O", 0.3764, 0.6789, 0.6273], ["O", 0.4732, 0.9317, 0.8762], ["La", 0.0994, 0.4217, 0.8594], ["O", 0.8637, 0.3931, 0.8472], ["O", 0.7546, 0.7398, 0.7761], ["O", 0.7604, 0.2419, 0.9122], ["O", 0.5042, 0.5052, 0.9609], ["O", 0.5128, 0.5175, 0.7477], ["La", 0.1271, 0.9894, 0.9335], ["O", 0.1944, 0.7766, 0.6915], ["O", 0.5024, 0.7046, 0.9096]]}, "structure_after_r2scan": {"lattice_angstrom": [[9.228, 5.328, 0.0], [-9.228, 5.328, 0.0], [0.0, 0.0, 46.159]], "sites_fractional": [["Si", 0.995, 0.497, 0.5945], ["Si", 0.1645, 0.8311, 0.5962], ["Si", 0.9966, 0.9957, 0.5935], ["Si", 0.1675, 0.3366, 0.5941], ["Si", 0.3422, 0.672, 0.5932], ["Si", 0.328, 0.1668, 0.5947], ["Si", 0.4985, 0.4995, 0.5834], ["Si", 0.6675, 0.8314, 0.5929], ["Si", 0.4988, 0.999, 0.595], ["Si", 0.6645, 0.3323, 0.5945], ["Si", 0.8288, 0.6606, 0.5934], ["Si", 0.8336, 0.1641, 0.5956], ["C", 0.1674, 0.6651, 0.5818], ["C", 0.3311, 0.9998, 0.5815], ["C", 0.1636, 0.1668, 0.5804], ["C", 0.3324, 0.5011, 0.5788], ["C", 0.5033, 0.8366, 0.5794], ["C", 0.4978, 0.331, 0.5798], ["C", 0.6663, 0.6655, 0.5783], ["C", 0.8325, 0.9991, 0.5801], ["C", 0.6666, 0.1664, 0.5815], ["C", 0.8305, 0.4967, 0.5798], ["C", 0.9977, 0.829, 0.5806], ["C", 0.9987, 0.3323, 0.5808], ["Si", 0.1668, 0.6669, 0.5401], ["Si", 0.3321, 0.9993, 0.5402], ["Si", 0.1653, 0.166, 0.5396], ["Si", 0.3321, 0.5, 0.5378], ["Si", 0.5007, 0.835, 0.5391], ["Si", 0.4998, 0.332, 0.5382], ["Si", 0.6675, 0.6674, 0.5376], ["Si", 0.833, 0.0007, 0.5394], ["Si", 0.6674, 0.1667, 0.5401], ["Si", 0.8334, 0.4991, 0.5393], ["Si", 0.0002, 0.8324, 0.5397], ["Si", 0.9989, 0.3323, 0.5398], ["C", 0.1667, 0.5, 0.5256], ["C", 0.3333, 0.8333, 0.5256], ["C", 0.1667, 1.0, 0.5256], ["C", 0.3333, 0.3333, 0.5256], ["C", 0.5, 0.6667, 0.5256], ["C", 0.5, 0.1667, 0.5256], ["C", 0.6667, 0.5, 0.5256], ["C", 0.8333, 0.8333, 0.5256], ["C", 0.6667, 1.0, 0.5256], ["C", 0.8333, 0.3333, 0.5256], ["C", 0.0, 0.6667, 0.5256], ["C", 0.0, 0.1667, 0.5256], ["Si", 0.1667, 0.5, 0.4846], ["Si", 0.3333, 0.8333, 0.4846], ["Si", 0.1667, 1.0, 0.4846], ["Si", 0.3333, 0.3333, 0.4846], ["Si", 0.5, 0.6667, 0.4846], ["Si", 0.5, 0.1667, 0.4846], ["Si", 0.6667, 0.5, 0.4846], ["Si", 0.8333, 0.8333, 0.4846], ["Si", 0.6667, 1.0, 0.4846], ["Si", 0.8333, 0.3333, 0.4846], ["Si", 0.0, 0.6667, 0.4846], ["Si", 0.0, 0.1667, 0.4846], ["C", 0.1667, 0.6667, 0.4709], ["C", 0.3333, 0.0, 0.4709], ["C", 0.1667, 0.1667, 0.4709], ["C", 0.3333, 0.5, 0.4709], ["C", 0.5, 0.8333, 0.4709], ["C", 0.5, 0.3333, 0.4709], ["C", 0.6667, 0.6667, 0.4709], ["C", 0.8333, 0.0, 0.4709], ["C", 0.6667, 0.1667, 0.4709], ["C", 0.8333, 0.5, 0.4709], ["C", 0.0, 0.8333, 0.4709], ["C", 0.0, 0.3333, 0.4709], ["Si", 0.1667, 0.6667, 0.43], ["Si", 0.3333, 0.0, 0.43], ["Si", 0.1667, 0.1667, 0.43], ["Si", 0.3333, 0.5, 0.43], ["Si", 0.5, 0.8333, 0.43], ["Si", 0.5, 0.3333, 0.43], ["Si", 0.6667, 0.6667, 0.43], ["Si", 0.8333, 0.0, 0.43], ["Si", 0.6667, 0.1667, 0.43], ["Si", 0.8333, 0.5, 0.43], ["Si", 0.0, 0.8333, 0.43], ["Si", 0.0, 0.3333, 0.43], ["C", 1.0, 0.5, 0.4165], ["C", 0.1667, 0.8333, 0.4165], ["C", 0.0, 0.0, 0.4165], ["C", 0.1667, 0.3333, 0.4165], ["C", 0.3333, 0.6667, 0.4165], ["C", 0.3333, 0.1667, 0.4165], ["C", 0.5, 0.5, 0.4165], ["C", 0.6667, 0.8333, 0.4165], ["C", 0.5, 1.0, 0.4165], ["C", 0.6667, 0.3333, 0.4165], ["C", 0.8333, 0.6667, 0.4165], ["C", 0.8333, 0.1667, 0.4165], ["Si", 1.0, 0.5, 0.3755], ["Si", 0.1667, 0.8333, 0.3755], ["Si", 0.0, 0.0, 0.3755], ["Si", 0.1667, 0.3333, 0.3755], ["Si", 0.3333, 0.6667, 0.3755], ["Si", 0.3333, 0.1667, 0.3755], ["Si", 0.5, 0.5, 0.3755], ["Si", 0.6667, 0.8333, 0.3755], ["Si", 0.5, 1.0, 0.3755], ["Si", 0.6667, 0.3333, 0.3755], ["Si", 0.8333, 0.6667, 0.3755], ["Si", 0.8333, 0.1667, 0.3755], ["C", 0.1667, 0.6667, 0.3618], ["C", 0.3333, 0.0, 0.3618], ["C", 0.1667, 0.1667, 0.3618], ["C", 0.3333, 0.5, 0.3618], ["C", 0.5, 0.8333, 0.3618], ["C", 0.5, 0.3333, 0.3618], ["C", 0.6667, 0.6667, 0.3618], ["C", 0.8333, 0.0, 0.3618], ["C", 0.6667, 0.1667, 0.3618], ["C", 0.8333, 0.5, 0.3618], ["C", 0.0, 0.8333, 0.3618], ["C", 0.0, 0.3333, 0.3618], ["H", 0.1667, 0.6667, 0.3387], ["H", 0.3333, 0.0, 0.3387], ["H", 0.1667, 0.1667, 0.3387], ["H", 0.3333, 0.5, 0.3387], ["H", 0.5, 0.8333, 0.3387], ["H", 0.5, 0.3333, 0.3387], ["H", 0.6667, 0.6667, 0.3387], ["H", 0.8333, 0.0, 0.3387], ["H", 0.6667, 0.1667, 0.3387], ["H", 0.8333, 0.5, 0.3387], ["H", 0.0, 0.8333, 0.3387], ["H", 0.0, 0.3333, 0.3387], ["Si", 0.0051, 0.5015, 0.0009], ["Si", 0.17, 0.8311, 0.9999], ["Si", 0.0004, 0.0031, 0.001], ["Si", 0.1629, 0.3274, 0.9986], ["Si", 0.3331, 0.6665, 0.9985], ["Si", 0.3299, 0.1643, 0.9994], ["Si", 0.4978, 0.4973, 0.9971], ["Si", 0.6642, 0.8379, 0.998], ["Si", 0.4985, 0.004, 0.0003], ["Si", 0.6758, 0.3399, 0.0001], ["Si", 0.838, 0.67, 0.9989], ["Si", 0.8333, 0.1686, 0.0095], ["C", 0.1697, 0.6667, 0.0142], ["C", 0.3325, 0.0004, 0.0141], ["C", 0.1665, 0.1672, 0.0142], ["C", 0.3317, 0.4978, 0.0119], ["C", 0.4993, 0.8353, 0.0127], ["C", 0.5022, 0.3334, 0.0121], ["C", 0.6665, 0.6687, 0.0111], ["C", 0.8311, 0.9995, 0.0143], ["C", 0.6669, 0.1692, 0.0146], ["C", 0.8385, 0.5048, 0.014], ["C", 0.0024, 0.8357, 0.0131], ["C", 0.0016, 0.3333, 0.0147], ["Si", 0.1675, 0.6672, 0.0545], ["Si", 0.3325, 0.9995, 0.0544], ["Si", 0.1675, 0.167, 0.0545], ["Si", 0.3331, 0.4992, 0.0534], ["Si", 0.499, 0.8327, 0.0538], ["Si", 0.5003, 0.3339, 0.0536], ["Si", 0.6658, 0.6666, 0.0532], ["Si", 0.8325, 0.9989, 0.0556], ["Si", 0.6658, 0.167, 0.0557], ["Si", 0.8342, 0.5017, 0.0544], ["Si", 0.0011, 0.8337, 0.0541], ["Si", 0.0012, 0.334, 0.0557], ["C", 0.1667, 0.5, 0.0681], ["C", 0.3333, 0.8333, 0.0681], ["C", 0.1667, 1.0, 0.0681], ["C", 0.3333, 0.3333, 0.0681], ["C", 0.5, 0.6667, 0.0681], ["C", 0.5, 0.1667, 0.0681], ["C", 0.6667, 0.5, 0.0681], ["C", 0.8333, 0.8333, 0.0681], ["C", 0.6667, 1.0, 0.0681], ["C", 0.8333, 0.3333, 0.0681], ["C", 0.0, 0.6667, 0.0681], ["C", 0.0, 0.1667, 0.0681], ["Si", 0.1667, 0.5, 0.1091], ["Si", 0.3333, 0.8333, 0.1091], ["Si", 0.1667, 1.0, 0.1091], ["Si", 0.3333, 0.3333, 0.1091], ["Si", 0.5, 0.6667, 0.1091], ["Si", 0.5, 0.1667, 0.1091], ["Si", 0.6667, 0.5, 0.1091], ["Si", 0.8333, 0.8333, 0.1091], ["Si", 0.6667, 1.0, 0.1091], ["Si", 0.8333, 0.3333, 0.1091], ["Si", 0.0, 0.6667, 0.1091], ["Si", 0.0, 0.1667, 0.1091], ["C", 0.1667, 0.6667, 0.1228], ["C", 0.3333, 0.0, 0.1228], ["C", 0.1667, 0.1667, 0.1228], ["C", 0.3333, 0.5, 0.1228], ["C", 0.5, 0.8333, 0.1228], ["C", 0.5, 0.3333, 0.1228], ["C", 0.6667, 0.6667, 0.1228], ["C", 0.8333, 0.0, 0.1228], ["C", 0.6667, 0.1667, 0.1228], ["C", 0.8333, 0.5, 0.1228], ["C", 0.0, 0.8333, 0.1228], ["C", 0.0, 0.3333, 0.1228], ["Si", 0.1667, 0.6667, 0.1637], ["Si", 0.3333, 0.0, 0.1637], ["Si", 0.1667, 0.1667, 0.1637], ["Si", 0.3333, 0.5, 0.1637], ["Si", 0.5, 0.8333, 0.1637], ["Si", 0.5, 0.3333, 0.1637], ["Si", 0.6667, 0.6667, 0.1637], ["Si", 0.8333, 0.0, 0.1637], ["Si", 0.6667, 0.1667, 0.1637], ["Si", 0.8333, 0.5, 0.1637], ["Si", 0.0, 0.8333, 0.1637], ["Si", 0.0, 0.3333, 0.1637], ["C", 1.0, 0.5, 0.1772], ["C", 0.1667, 0.8333, 0.1772], ["C", 0.0, 0.0, 0.1772], ["C", 0.1667, 0.3333, 0.1772], ["C", 0.3333, 0.6667, 0.1772], ["C", 0.3333, 0.1667, 0.1772], ["C", 0.5, 0.5, 0.1772], ["C", 0.6667, 0.8333, 0.1772], ["C", 0.5, 1.0, 0.1772], ["C", 0.6667, 0.3333, 0.1772], ["C", 0.8333, 0.6667, 0.1772], ["C", 0.8333, 0.1667, 0.1772], ["Si", 1.0, 0.5, 0.2182], ["Si", 0.1667, 0.8333, 0.2182], ["Si", 0.0, 0.0, 0.2182], ["Si", 0.1667, 0.3333, 0.2182], ["Si", 0.3333, 0.6667, 0.2182], ["Si", 0.3333, 0.1667, 0.2182], ["Si", 0.5, 0.5, 0.2182], ["Si", 0.6667, 0.8333, 0.2182], ["Si", 0.5, 1.0, 0.2182], ["Si", 0.6667, 0.3333, 0.2182], ["Si", 0.8333, 0.6667, 0.2182], ["Si", 0.8333, 0.1667, 0.2182], ["C", 0.1667, 0.6667, 0.2319], ["C", 0.3333, 0.0, 0.2319], ["C", 0.1667, 0.1667, 0.2319], ["C", 0.3333, 0.5, 0.2319], ["C", 0.5, 0.8333, 0.2319], ["C", 0.5, 0.3333, 0.2319], ["C", 0.6667, 0.6667, 0.2319], ["C", 0.8333, 0.0, 0.2319], ["C", 0.6667, 0.1667, 0.2319], ["C", 0.8333, 0.5, 0.2319], ["C", 0.0, 0.8333, 0.2319], ["C", 0.0, 0.3333, 0.2319], ["H", 0.1667, 0.6667, 0.255], ["H", 0.3333, 0.0, 0.255], ["H", 0.1667, 0.1667, 0.255], ["H", 0.3333, 0.5, 0.255], ["H", 0.5, 0.8333, 0.255], ["H", 0.5, 0.3333, 0.255], ["H", 0.6667, 0.6667, 0.255], ["H", 0.8333, 0.0, 0.255], ["H", 0.6667, 0.1667, 0.255], ["H", 0.8333, 0.5, 0.255], ["H", 0.0, 0.8333, 0.255], ["H", 0.0, 0.3333, 0.255], ["Mg", 0.1365, 0.0075, 0.7224], ["O", 0.182, 0.9647, 0.8504], ["O", 0.5466, 0.5054, 0.833], ["La", 0.1302, 0.7323, 0.8649], ["La", 0.1872, 0.5935, 0.6585], ["La", 0.9494, 0.7988, 0.6633], ["Mg", 0.3589, 0.0414, 0.8725], ["O", 0.1595, 0.8257, 0.6317], ["O", 0.0891, 0.5055, 0.9005], ["O", 0.617, 0.8854, 0.7377], ["O", 0.8173, 0.9334, 0.6871], ["O", 0.4141, 0.3179, 0.6872], ["O", 0.2577, 0.847, 0.7791], ["O", 0.7996, 0.3336, 0.7241], ["O", 0.0327, 0.3673, 0.6844], ["O", 0.6883, 0.8664, 0.8462], ["La", 0.59, 0.8767, 0.6639], ["La", 0.6714, 0.0768, 0.8618], ["O", 0.702, 0.3449, 0.9654], ["O", 0.3385, 0.6689, 0.9631], ["O", 0.1029, 0.1769, 0.7305], ["La", 0.5148, 0.2375, 0.9339], ["O", 0.8492, 0.6726, 0.9635], ["La", 0.403, 0.0856, 0.8042], ["O", 0.2195, 0.6069, 0.8403], ["La", 0.7124, 0.4664, 0.8566], ["La", 0.7931, 0.3081, 0.6637], ["O", 0.7448, 0.5595, 0.6891], ["La", 0.5538, 0.4906, 0.6553], ["O", 0.8394, 0.1622, 0.6314], ["La", 0.2975, 0.4293, 0.7174], ["O", 0.135, 0.0132, 0.6806], ["O", 0.8604, 0.9039, 0.9116], ["O", 0.0621, 0.3568, 0.8045], ["La", 0.9285, 0.9228, 0.8593], ["La", 0.0691, 0.1735, 0.6613], ["O", 0.2207, 0.5871, 0.7373], ["O", 0.3319, 0.1874, 0.6295], ["La", 0.218, 0.6042, 0.7904], ["O", 0.6481, 0.3341, 0.6297], ["O", 0.8466, 0.1271, 0.7699], ["La", 0.3744, 0.8596, 0.7331], ["O", 0.4775, 0.6268, 0.686], ["La", 0.8074, 0.3025, 0.7922], ["La", 0.823, 0.1159, 0.7222], ["La", 0.6831, 0.8931, 0.7936], ["O", 0.9644, 0.5515, 0.7735], ["O", 0.3006, 0.2381, 0.8065], ["La", 0.9104, 0.524, 0.9303], ["O", 0.6728, 0.8098, 0.6273], ["O", 0.8024, 0.6431, 0.6279], ["O", 0.5095, 0.0314, 0.9658], ["O", 0.4968, 0.9918, 0.6302], ["La", 0.3574, 0.0482, 0.6656], ["O", 0.9805, 0.4918, 0.6299], ["O", 0.9175, 0.1307, 0.8759], ["O", 0.4938, 0.2178, 0.8536], ["O", 0.1403, 0.3103, 0.9636], ["La", 0.8534, 0.0826, 0.9331], ["O", 0.9755, 0.8, 0.7322], ["Mg", 0.3761, 0.3186, 0.8449], ["O", 0.9834, 0.0094, 0.9663], ["La", 0.2668, 0.4773, 0.9286], ["La", 0.6992, 0.7141, 0.7255], ["O", 0.6032, 0.0918, 0.6882], ["O", 0.9145, 0.6845, 0.8374], ["Mg", 0.535, 0.5325, 0.7896], ["La", 0.991, 0.5726, 0.7254], ["O", 0.9411, 0.9637, 0.8069], ["O", 0.9931, 0.9887, 0.6285], ["O", 0.6745, 0.465, 0.9068], ["La", 0.6764, 0.6765, 0.9303], ["La", 0.5546, 0.2962, 0.729], ["O", 0.2907, 0.3933, 0.8739], ["O", 0.3465, 0.0612, 0.7276], ["O", 0.9932, 0.7346, 0.9029], ["O", 0.3293, 0.0239, 0.9128], ["O", 0.4565, 0.6673, 0.7983], ["La", 0.0896, 0.1806, 0.7836], ["O", 0.0197, 0.488, 0.9667], ["O", 0.6115, 0.0623, 0.8107], ["O", 0.5831, 0.2778, 0.7774], ["La", 0.4541, 0.6618, 0.8552], ["O", 0.1762, 0.822, 0.9647], ["O", 0.1857, 0.3626, 0.6289], ["La", 0.9652, 0.7661, 0.7888], ["O", 0.3161, 0.1569, 0.9644], ["O", 0.6721, 0.8621, 0.9625], ["La", 0.4346, 0.8703, 0.9279], ["O", 0.3707, 0.6754, 0.6278], ["O", 0.4128, 0.8855, 0.8714], ["La", 0.0648, 0.3627, 0.8579], ["O", 0.8243, 0.3312, 0.8445], ["O", 0.7288, 0.6972, 0.7751], ["O", 0.6556, 0.095, 0.9135], ["O", 0.4929, 0.4918, 0.9614], ["O", 0.4865, 0.4755, 0.7461], ["La", 0.1032, 0.937, 0.9346], ["O", 0.2263, 0.7785, 0.6907], ["O", 0.4785, 0.6799, 0.9077]]}, "definitions": "The barrier for holes is the channel's valence edge less the insulator's, and that for electrons is the insulator's conduction edge less the channel's. By our own rule, the glass's valence edge passes over one filled level for every 20 anions, which in oxides usually puts it 0.2 to 0.7 eV under the highest, and with nitrogen can put it further. Its conduction edge passes over up to as many empty levels that are spread over fewer than ten atoms.", "notes_on_the_results": {"caveats": ["Half or more of this design's stacks partly crystallised, so its mean barriers aren't those of a wholly amorphous insulator."]}, "run_times": ["r²SCAN and HSE06 on the channel's crystal (8 atoms): 8 s on 16 vCPUs (Intel Xeon).", "melt, quench and vibrations of the glass with PET-MAD, 6 runs (93 atoms): 1,306 to 1,490 s each on 4 vCPUs (AMD EPYC, Intel Xeon).", "r²SCAN relaxation of the glass in the DFT code, 6 runs (93 atoms): 139 to 777 s each on 16 vCPUs (AMD EPYC).", "levels of the glass in the DFT code, once with HSE06 and twice with dielectric-dependent PBE0, 6 runs (93 atoms): 249 to 1,548 s each on 16 vCPUs (AMD EPYC, Intel Xeon).", "melt and quench of the insulator on the channel with PET-MAD, 10 runs (268 atoms): 1,002 to 2,963 s each on 16 vCPUs (AMD EPYC).", "r²SCAN relaxation of the stack in the DFT code, 10 runs (364 atoms): 215 to 631 s each on 16 vCPUs (AMD EPYC, Intel Xeon)."]}